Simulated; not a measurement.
{"formula": "Ga2O3", "space_group": "C2/m", "property": "point defect", "of": {"defect": "Ge on Ga's site", "site": ["Ga", "4i", 0.0905, 0, 0.2948]}, "method": {"name": "DD-RSH-CAM supercell at one k-point, with the atoms relaxed from where r²SCAN left them after a search in PBEsol, and corrected for its size, with r²SCAN's changes of energy in a larger supercell of 160 atoms", "program": "VASP 6.6.1, with our DFT code for the band gap and the permittivities, and pydefect 0.10.1 for the correction", "known_error": "Seventeen donors' levels were 0.19 eV from measured ones on average, but the six deeper than 0.1 eV were 0.4 off and the worst 1.7; those tests had no larger supercell and no relaxation in the hybrid. This method failed a later check on impurities of many sorts, though it would have passed without the cases in Ge. It missed 6 of 24 measured levels, and we allowed at most a fifth. With each missed one put at a band edge, it was off by 19% of the gap on average, and a guess of mid-gap by 28%. That leaves out 82 more, which it hadn't settled or hadn't been run for. Of the 17 in hosts other than Ge it missed 3, and was off by 14%, against that guess's 25%."}, "notes": ["A DX centre isn't ruled out, since the search has missed that deep state of charge −1 in other such donors. Only the nearest neighbours are listed, so longer bonds may be left out. An element's sites are numbered in the order in which the structure lists them.", "The remaining notes are on the crystal's structure and ground state.", "The gap in r²SCAN is typically 20 to 30% too narrow, by our tests."], "caution": "Some of these results are doubtful; see the notes after them.", "values": {"host_band_gap_eV": 5.73, "stable_charges": [1, 0], "further_charges_may_be_stable": true, "transition_levels": [{"charges": "+1/0", "above_valence_band_eV": 5.7, "below_conduction_band_eV": 0.03, "kind": "shallow donor"}]}, "measured": ["Measured on Ga2O3 (β, C2/m): defect level below the conduction band 30 meV (for Ge, donor, Ga site, temperature-dependent Hall effect).", "Measured on Ga2O3 (β, C2/m): defect level below the conduction band 30 meV (for Ge, donor, low donor concentration limit, approximate, temperature-dependent Hall effect).", "Measured on Ga2O3 (β, C2/m): defect level below the conduction band 30 meV, or 0.03 eV (for Ge, donor, Ga site, temperature-dependent Hall effect)."], "structure": {"cell": {"a": 12.255, "b": 3.039, "c": 5.808, "beta": 103.81}, "sites": [["Ga", "4i", 0.0905, 0, 0.2948], ["Ga", "4i", 0.3413, 0, 0.1855], ["O", "4i", 0.1642, 0, 0.6092], ["O", "4i", 0.1733, 0, 0.0635], ["O", "4i", 0.4963, 0, 0.7562]], "relaxed_in": "r²SCAN", "starting_structure": "a measured one from the Crystallography Open Database"}, "ground_state": {"method": "r²SCAN", "program": "our DFT code", "energy_above_hull_meV_per_atom": 0, "magnetic_order": "none"}, "notes_on_the_results": {"notes": ["Charges from +1 to −1 were calculated, in a supercell of 80 atoms whose images lie 9.5 Å apart. There, at one mean-value k-point, away from Γ, VASP relaxed 24 defect structures with PBEsol, and then, with r²SCAN, the best at each charge that the defect held. A relaxation stops, often at its first step in the second functional, once it is predicted to gain under 4 meV more in the first or 8 meV in the second, and that gain is counted. One that runs out of steps may have up to 50 meV left. The size correction (after Kumagai and Oba) uses a static permittivity of 10.0 to 12.4 by axis. Each of two sites of Ga had its own search through the charges. The numbers here are for the site Ga1, on which the defect costs least in r²SCAN, to within 0.05 eV, at a charge of +1.", "VASP then relaxed the perfect cell and two of the defect's structures in DD-RSH-CAM, on the same lattice. The perfect cell's atoms moved by up to 0.05 Å, which gained 0.13 eV, and the defect's structures were given the same moves beforehand. The valence-band top is the perfect cell's highest level, moved by r²SCAN's step from its k-point to the true top. The gap of 5.73 eV is DD-RSH-CAM's by our DFT code on r²SCAN's structure, plus the 0.06 eV by which relaxing widened it at the cell's k-point. DD-RSH-CAM's share of exact exchange falls from 100% at short range to 26% at long range, which is the inverse of the crystal's electronic permittivity, and is half way between at 0.3 Å.", "With r²SCAN, VASP also relaxed the states that are stable or nearly so in a larger supercell, of 160 atoms whose images lie 12.2 Å apart, and corrected them likewise. That changed their energies by −0.01 eV at +1. DD-RSH-CAM wasn't run in that cell, and its energies at those charges are given the same changes.", "As the Fermi level rises through the gap, the defect's charge goes from +1 to 0. (+1/0) is shallow: no deeper state of its electron was found, and a hydrogen-like model with a calculated band mass of 0.26 free-electron masses binds it by roughly 0.03 eV. No negative state was found to be stable in the gap.", "Counting from the valence-band top, the study from r²SCAN's energies, in HSE06's gap of 4.2 eV, has (+1/0) shallow, about 0.03 eV from the conduction-band bottom by a hydrogen-like model.", "At a charge of +1, it has 4 O at 1.75 Å, where Ga had 4 O at 1.83 to 1.86 Å.", "In DD-RSH-CAM some of the charge is in a band at a charge of 0, so that state is left out.", "The defect's own relaxation in DD-RSH-CAM gained 0.04 eV at +1.", "The levels on the other site are only for information, and are from r²SCAN's energies in the first supercell, counted from HSE06's valence-band top. On Ga2 it costs 0.04 eV more in mid-gap, and has (+1/0) shallow, about 0.03 eV from the conduction-band bottom by a hydrogen-like model.", "These further numbers aren't settled. A state at a charge of 0 isn't counted, since some of the charge is in a band. If it is counted, then by DD-RSH-CAM's own states, at +1 and 0, (+1/0) lies 0.18 eV inside the conduction band. The energy of so spread an electron depends on the cell. At its one k-point, the perfect crystal's lowest empty level lies 0.94 eV above the conduction-band bottom, and the electron gains up to 0.50 eV by exchange with itself.", "A shallow level's depth isn't the hybrid's own, since the model takes its mass and permittivity from the study in r²SCAN. In our tests on nine oxides of Zn, Cd or main-group metals, DD-RSH-CAM's gap was always wider than the measured one, by 0.7 eV on average. So this gap may be too wide, and levels may lie nearer one edge or both than is given."]}, "run_times": {"this_property": ["Our DFT code, r²SCAN DFPT permittivity and Born charges with their ground state (10 atoms, 96 k-points, 96-point k-mesh for the density and further k-points of its own for the field's response): 20 s on 4 vCPUs (AMD EPYC 9R45).", "Our DFT code, RPA@r²SCAN dielectric matrix at one q-point with its ground state (10 atoms, 6 k-points, 943 empty bands, 150 eV screening cutoff): 6 s on 16 vCPUs (AMD EPYC).", "Our DFT code, DD-RSH-CAM single point (10 atoms, 72 k-points): 25 s on 16 vCPUs (AMD EPYC).", "Our DFT code, DD-RSH-CAM's screened stand-in single point with band energies (10 atoms, 72 k-points, bands at 5 k-points): 52 s on 16 vCPUs (AMD EPYC).", "Our DFT code, r²SCAN single point (10 atoms, 96 k-points): 14 s on 4 vCPUs (Intel Xeon).", "Our DFT code, HSE06 single point with band energies (10 atoms, 72 k-points, bands at 5 k-points): 32 s on 16 vCPUs (Intel Xeon).", "Our DFT code, r²SCAN single point with band energies (10 atoms, 200 k-points, bands at 4 k-points): 5 s on 4 vCPUs (Intel Xeon).", "Our DFT code, r²SCAN DFPT Γ-point phonons, permittivity and Born charges with their ground state (10 atoms, 96 k-points, 96-point k-mesh for the density and further k-points of its own for the field's response): 20 s on 16 vCPUs (Intel Xeon).", "pydefect, finite-size charge corrections, 30 runs: 2 to 3 s each on 4 vCPUs (AMD EPYC), summing to 79 s.", "Its runs, timed or not, include those on the perfect crystal, and the semilocal search for the defect's structures."]}}